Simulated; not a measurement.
{"formula": "VCr2Ni9", "space_group": "P4/mmm", "property": "Bader charges", "method": {"name": "r²SCAN, with Bader's analysis of the density", "program": "our DFT code", "known_error": "In our tests on over 100 crystals, our DFT code's and VASP's mean charges of an element differed by 0.01 e in the median, and by about 0.3 e at most, in perchlorates, where our DFT code's match a calculation with all the electrons."}, "notes": ["Sites are numbered by element in the order of the structure's list, and are given only where an element's atoms differ by 0.05 e or more.", "A Bader charge is not an oxidation state: in a salt it's usually smaller, and in an alloy it also counts how the atoms share the space.", "Our own script averages the atoms' charges, and gives any maximum of the density on a bond between two like atoms of a non-metal or metalloid to those atoms.", "Electrons between the atoms, as in an electride, count as an atom's unless the density has a maximum there.", "The remaining notes are on the crystal's structure and ground state.", "r²SCAN puts the magnetic metals Cr, Fe and Co too low in energy beside many of their compounds, so one that has been made can seem unstable, most of all where that element is among its competing phases.", "r²SCAN can give a metal moments that are too large, or that the real one lacks, and can choose the wrong order."], "values": {"mean_charges_e": {"V": 1.16, "Cr": 0.84, "Ni": -0.31}, "charges_of_unlike_sites_e": {"Ni1": -0.35, "Ni2": -0.28, "Ni3": -0.29, "Ni4": -0.33}, "mean_basin_volumes_Å3": {"V": 9.0, "Cr": 9.8, "Ni": 11.5}}, "structure": {"cell": {"a": 3.531, "c": 10.567}, "sites": [["V", "1a", 0, 0, 0], ["Cr", "2g", 0, 0, 0.3357], ["Ni", "1c", 0.5, 0.5, 0], ["Ni", "2e", 0, 0.5, 0.5], ["Ni", "2h", 0.5, 0.5, 0.3306], ["Ni", "4i", 0, 0.5, 0.1618]], "relaxed_in": "r²SCAN", "starting_structure": "a calculated one from the Alexandria database"}, "ground_state": {"method": "r²SCAN", "program": "our DFT code", "energy_above_hull_meV_per_atom": 17, "magnetic_order": "ferromagnetic"}, "run_times": {"this_property": ["Our DFT code, r²SCAN single point with Bader charges (12 atoms, 784 k-points, spin-polarised): 42 s on 16 vCPUs (AMD EPYC)."]}}